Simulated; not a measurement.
{"material": "amorphous SiO₂/largely crystalline HfO₂ with an oxide layer of 50% Lu and 50% Ti", "family": "dipole layers between amorphous silica and largely crystalline hafnia", "design": {"dopant": "Lu", "codopant": "Ti", "share": 50}, "added_cations_1e14_per_cm2": {"Lu": 3.63, "Ti": 3.63}, "method": "Learned potentials made this structure. NEP89 quenched the two films, and PET-MAD relaxed them, and then, with every mass set to 25 u, melted the middle of the stack at 5000 K, held it at 3200 K for 4.5 ps, cooled it to 1400 K in 9 ps and then to 100 K, and relaxed it. r²SCAN at 500 eV (PAW, Γ point, dipole correction) then relaxed it for up to 12 steps, towards 0.12 eV/Å. Atoms tagged 0 stayed where the potentials put them, and those tagged 2 moved as one body. The undoped stacks' and crystalline oxides' values were calculated beforehand in the DFT code, with the same PAW files. A threshold shift is the vacuum step of a blank, which is the same stack with a layer of HfO₂, less this stack's.", "check_against_measurements": "This method missed its check: for six elements, differences between mean shifts were 0.32 V off, where 0.25 was allowed and predicting no change gives 0.44. That supports a large change's direction, and not its size. The other quantities are unchecked. No measured shift was compared for Lu. Measured with Ti alone, in other stacks: about +0.25 V for 1 nm of its oxide (Maeng et al., Applied Physics Letters 96, 082905, 2010).", "limits": "There is no silicon channel, gate metal or fixed charge, and the layer was put at the interface by hand. The potentials have no explicit long-range electrostatics. PET-MAD's energies favour large dipoles more than r²SCAN's do, so it probably exaggerates differences between layers. The slab's free faces can set its gap. The melt's height is fixed by an assumed volume for each oxide, which the added thickness mostly repeats.", "note": "This is one small glass. Its step scatters from glass to glass by 0.6 to 1.2 V, depending on the layer, so only the mean of many is a prediction. A state's shares are as the DFT code divides it among the atoms, and another division would give other shares.", "zero_of_the_shifts": "The blank only adds HfO₂ to HfO₂, which should shift nothing, yet its vacuum step lies 0.26 ± 0.05 V from that of the stack with no layer, for an unknown cause. So the zero of these shifts is unsure by about that much, and those from the blank were mostly more negative than the measured ones. This layer's mean shift is negative from the blank and positive from the stack with no layer, so the calculation doesn't show which way it moves a threshold.", "threshold_shift_of_all_cells_V": {"mean": -0.128, "standard_error": 0.069, "cells": 127, "mean_from_the_stack_with_no_layer": 0.135}, "r2SCAN": {"vacuum_step_hafnia_less_silica_eV": -0.756, "slab_gap_eV": 3.291, "highest_filled_state_shares": {"Si": 0.0, "O": 0.95, "Hf": 0.05, "Lu": 0.0, "Ti": 0.0}, "lowest_empty_state_shares": {"Si": 0.01, "O": 0.21, "Hf": 0.02, "Lu": 0.01, "Ti": 0.76}, "threshold_shift_V": -0.484, "largest_force_left_eV_per_angstrom": 0.102, "dopants": {"Lu": {"effective_coordination_number": 5.14, "oxygen_bond_angstrom": 2.179, "share_of_its_oxygens_on_Si": 0.33, "share_of_its_oxygens_on_Hf": 0.57}, "Ti": {"effective_coordination_number": 4.56, "oxygen_bond_angstrom": 1.88, "share_of_its_oxygens_on_Si": 0.32, "share_of_its_oxygens_on_Hf": 0.53}}, "Si_O_Si_bridges": 42, "oxygens_on_one_Si": 12, "O_O_bonds": 0}, "structure_from_the_learned_potentials": {"cell_angstrom": [10.5, 10.5, 29.0], "elements": "Si Si O O O O Si Si O Si Si Si O O Si O O O O O Si Si Si O Si Si O O Si Si O Si O O O O O Si Si O O O O O O O O O O O Si O Si O O O Si O O O Si O O O O O O O O Si Si O O O O O Hf Hf Hf O O O Hf O O O O O Hf O Hf O Hf O O O O Hf O O Hf O Hf Hf Hf O O Hf Hf O Hf O O O O O Hf O O O O O Hf Hf Hf O Hf O Hf O O O O O O Hf O O O O O Hf O Hf Lu O O Ti Lu O O O O O Ti O O O O O Ti O Lu Ti Lu O", "tags": "1110111010001000001010101001111100010000111001100100101001011110011001011121111112121222212121211222122211121122221211122121211222111122222211211111111111111111111111", "positions_angstrom": [[1.703, 1.734, 11.295], [7.985, 1.145, 9.179], [1.918, 5.724, 9.628], [2.651, 1.291, 7.232], [2.92, 2.152, 12.316], [9.678, 8.658, 11.784], [2.851, 9.518, 14.708], [8.625, 1.405, 6.123], [7.858, 7.318, 13.026], [2.862, 2.906, 7.163], [1.826, 6.92, 8.516], [10.411, 3.842, 6.073], [3.197, 7.904, 14.544], [6.499, 3.457, 7.396], [7.624, 4.631, 7.44], [4.256, 3.054, 6.242], [7.015, 5.874, 6.616], [8.949, 10.359, 5.7], [2.044, 9.846, 16.079], [7.37, 8.236, 5.575], [9.333, 1.952, 11.584], [3.783, 0.12, 7.27], [2.486, 4.224, 9.908], [3.461, 9.398, 6.239], [8.068, 8.443, 11.811], [7.291, 8.768, 8.781], [8.755, 1.414, 7.766], [6.407, 0.579, 17.766], [8.035, 0.256, 13.563], [7.705, 3.878, 10.262], [0.322, 1.647, 12.138], [5.931, 5.008, 12.69], [2.096, 7.242, 5.37], [6.136, 8.044, 7.891], [7.091, 1.838, 5.637], [4.874, 3.828, 13.296], [9.135, 4.276, 6.986], [0.604, 6.722, 5.857], [6.324, 7.329, 6.427], [3.176, 3.6, 8.621], [8.228, 6.877, 15.775], [9.495, 10.184, 14.071], [7.134, 2.444, 9.7], [7.843, 4.937, 9.004], [9.776, 2.42, 5.491], [7.521, 8.123, 10.291], [1.666, 8.372, 9.283], [1.421, 3.504, 6.656], [3.222, 7.095, 7.692], [8.312, 1.69, 12.816], [3.409, 7.758, 6.214], [8.639, 8.682, 7.822], [7.217, 6.868, 14.468], [4.869, 7.239, 5.706], [3.532, 8.848, 11.088], [10.0, 7.893, 5.592], [8.78, 8.806, 6.173], [1.964, 0.382, 10.446], [7.026, 10.352, 9.029], [6.778, 4.447, 11.456], [3.37, 3.701, 12.553], [6.717, 5.276, 14.147], [1.446, 3.068, 10.367], [5.224, 0.85, 7.046], [3.758, 9.966, 8.731], [9.109, 3.465, 10.996], [3.618, 4.358, 11.063], [0.204, 5.249, 5.236], [0.657, 6.54, 7.474], [2.717, 9.517, 9.898], [5.748, 2.313, 6.524], [9.092, 0.915, 10.343], [9.097, 4.182, 17.686], [6.018, 2.328, 20.112], [7.869, 2.485, 23.758], [4.272, 10.224, 14.778], [5.092, 4.111, 19.499], [1.943, 4.273, 19.654], [4.998, 0.665, 19.576], [6.441, 7.952, 18.269], [9.113, 9.501, 16.842], [2.619, 5.99, 23.752], [4.798, 7.484, 19.467], [10.311, 2.488, 23.701], [6.508, 2.705, 16.023], [7.871, 5.984, 23.753], [2.612, 9.489, 23.756], [10.265, 7.74, 21.744], [9.016, 7.737, 23.331], [9.29, 2.154, 16.179], [6.429, 9.485, 22.231], [0.848, 2.529, 20.14], [9.016, 0.734, 23.333], [8.708, 1.175, 18.806], [7.542, 4.231, 21.941], [9.201, 9.392, 19.778], [6.372, 9.769, 20.095], [3.763, 0.736, 23.331], [5.015, 0.735, 21.746], [7.544, 0.732, 21.945], [10.434, 0.744, 19.655], [5.016, 7.734, 21.744], [3.763, 7.738, 23.328], [3.765, 4.237, 23.332], [7.864, 2.545, 17.579], [3.638, 5.669, 19.538], [9.116, 7.17, 18.303], [1.179, 5.99, 22.225], [2.409, 9.491, 18.116], [1.308, 2.343, 15.855], [6.429, 5.984, 22.23], [7.543, 7.736, 21.943], [5.015, 4.235, 21.748], [10.266, 0.736, 21.745], [3.863, 0.646, 17.734], [10.312, 5.989, 23.698], [10.499, 7.772, 19.615], [1.159, 0.726, 18.022], [3.41, 2.788, 19.554], [2.293, 7.74, 21.937], [2.294, 0.739, 21.939], [1.196, 9.48, 20.001], [6.428, 2.482, 22.231], [2.79, 2.356, 17.242], [1.176, 9.489, 22.226], [4.001, 2.315, 15.552], [7.678, 9.562, 18.517], [10.307, 9.489, 23.7], [1.18, 2.488, 22.228], [2.618, 2.489, 23.757], [3.789, 7.889, 17.521], [4.27, 3.786, 17.511], [0.05, 5.064, 15.494], [1.464, 3.956, 17.788], [5.054, 9.485, 23.698], [9.016, 4.233, 23.328], [5.06, 2.485, 23.705], [5.062, 5.989, 23.704], [7.864, 9.485, 23.764], [2.294, 4.238, 21.941], [0.971, 6.026, 20.098], [5.067, 4.095, 15.681], [10.266, 4.234, 21.743], [5.454, 0.878, 15.889], [0.119, 0.535, 15.78], [0.194, 7.902, 14.997], [5.912, 7.734, 14.889], [9.738, 7.851, 16.567], [3.373, 7.311, 12.341], [5.734, 5.82, 16.674], [3.836, 9.348, 19.631], [2.338, 4.672, 13.255], [3.609, 5.603, 15.435], [1.74, 9.86, 13.548], [4.554, 7.091, 16.0], [7.001, 0.388, 14.776], [6.186, 5.98, 19.998], [7.396, 9.789, 12.406], [5.153, 6.325, 12.326], [1.258, 7.226, 12.756], [0.288, 8.688, 13.243], [0.887, 8.086, 17.775], [7.459, 5.915, 17.951], [10.491, 3.67, 16.523], [1.612, 6.077, 14.608], [6.738, 3.994, 18.392]]}, "structure_after_r2SCAN": {"cell_angstrom": [10.5, 10.5, 29.0], "elements": "Si Si O O O O Si Si O Si Si Si O O Si O O O O O Si Si Si O Si Si O O Si Si O Si O O O O O Si Si O O O O O O O O O O O Si O Si O O O Si O O O Si O O O O O O O O Si Si O O O O O Hf Hf Hf O O O Hf O O O O O Hf O Hf O Hf O O O O Hf O O Hf O Hf Hf Hf O O Hf Hf O Hf O O O O O Hf O O O O O Hf Hf Hf O Hf O Hf O O O O O O Hf O O O O O Hf O Hf Lu O O Ti Lu O O O O O Ti O O O O O Ti O Lu Ti Lu O", "tags": "1110111010001000001010101001111100010000111001100100101001011110011001011121111112121222212121211222122211121122221211122121211222111122222211211111111111111111111111", "positions_angstrom": [[1.65, 1.698, 11.233], [7.992, 1.135, 9.175], [1.939, 5.744, 9.65], [2.651, 1.291, 7.232], [2.931, 2.059, 12.183], [9.613, 8.578, 11.611], [2.779, 9.378, 14.453], [8.625, 1.405, 6.123], [7.82, 7.263, 12.927], [2.862, 2.906, 7.163], [1.826, 6.92, 8.516], [10.411, 3.842, 6.073], [3.125, 7.768, 14.278], [6.499, 3.457, 7.396], [7.624, 4.631, 7.44], [4.256, 3.054, 6.242], [7.015, 5.874, 6.616], [8.949, 10.359, 5.7], [1.994, 9.683, 15.848], [7.37, 8.236, 5.575], [9.304, 1.945, 11.581], [3.783, 0.12, 7.27], [2.447, 4.205, 9.892], [3.461, 9.398, 6.239], [8.011, 8.376, 11.717], [7.291, 8.768, 8.781], [8.755, 1.414, 7.766], [6.282, 0.464, 17.548], [7.955, 0.162, 13.44], [7.684, 3.86, 10.241], [0.3, 1.657, 12.125], [5.853, 4.959, 12.61], [2.096, 7.242, 5.37], [6.136, 8.044, 7.891], [7.091, 1.838, 5.637], [4.808, 3.77, 13.214], [9.135, 4.276, 6.986], [0.604, 6.722, 5.857], [6.324, 7.329, 6.427], [3.176, 3.6, 8.621], [8.151, 6.742, 15.637], [9.402, 10.044, 13.903], [7.13, 2.428, 9.671], [7.843, 4.937, 9.004], [9.776, 2.42, 5.491], [7.445, 8.028, 10.225], [1.633, 8.372, 9.248], [1.421, 3.504, 6.656], [3.222, 7.095, 7.692], [8.253, 1.632, 12.769], [3.409, 7.758, 6.214], [8.639, 8.682, 7.822], [7.15, 6.793, 14.346], [4.869, 7.239, 5.706], [3.466, 8.812, 11.057], [10.0, 7.893, 5.592], [8.78, 8.806, 6.173], [1.881, 0.362, 10.361], [7.026, 10.352, 9.029], [6.683, 4.404, 11.37], [3.31, 3.604, 12.502], [6.675, 5.205, 14.03], [1.396, 3.054, 10.315], [5.224, 0.85, 7.046], [3.758, 9.966, 8.731], [9.069, 3.464, 11.014], [3.563, 4.368, 11.052], [0.204, 5.249, 5.236], [0.657, 6.54, 7.474], [2.683, 9.516, 9.869], [5.748, 2.313, 6.524], [9.116, 0.922, 10.319], [8.968, 4.036, 17.438], [5.89, 2.191, 19.895], [7.717, 2.336, 23.534], [4.178, 10.128, 14.518], [4.97, 3.978, 19.279], [1.814, 4.123, 19.433], [4.87, 0.534, 19.36], [6.368, 7.825, 18.078], [9.009, 9.355, 16.662], [2.467, 5.84, 23.528], [4.691, 7.344, 19.239], [10.159, 2.338, 23.477], [6.398, 2.572, 15.781], [7.719, 5.834, 23.529], [2.46, 9.339, 23.531], [10.113, 7.591, 21.52], [8.864, 7.588, 23.107], [9.187, 1.989, 15.96], [6.277, 9.335, 22.006], [0.726, 2.375, 19.911], [8.864, 0.585, 23.109], [8.588, 1.049, 18.59], [7.39, 4.082, 21.717], [9.092, 9.248, 19.537], [6.252, 9.649, 19.88], [3.611, 0.587, 23.107], [4.863, 0.586, 21.522], [7.392, 0.583, 21.721], [10.312, 0.597, 19.429], [4.864, 7.585, 21.52], [3.611, 7.588, 23.104], [3.613, 4.088, 23.108], [7.748, 2.403, 17.338], [3.524, 5.55, 19.316], [9.069, 6.964, 18.114], [1.027, 5.84, 22.001], [2.313, 9.355, 17.894], [1.197, 2.198, 15.626], [6.277, 5.834, 22.006], [7.391, 7.587, 21.719], [4.863, 4.086, 21.524], [10.114, 0.587, 21.521], [3.747, 0.52, 17.52], [10.16, 5.84, 23.474], [10.407, 7.631, 19.41], [1.033, 0.567, 17.78], [3.279, 2.647, 19.347], [2.141, 7.591, 21.712], [2.142, 0.59, 21.715], [1.084, 9.35, 19.789], [6.276, 2.333, 22.007], [2.658, 2.218, 17.024], [1.024, 9.34, 22.002], [3.88, 2.216, 15.354], [7.556, 9.465, 18.304], [10.155, 9.34, 23.476], [1.028, 2.339, 22.004], [2.466, 2.339, 23.532], [3.704, 7.775, 17.295], [4.116, 3.67, 17.327], [-0.074, 4.914, 15.257], [1.32, 3.803, 17.567], [4.902, 9.335, 23.474], [8.864, 4.084, 23.104], [4.908, 2.335, 23.48], [4.91, 5.839, 23.48], [7.712, 9.336, 23.539], [2.142, 4.089, 21.717], [0.851, 5.877, 19.882], [4.97, 3.994, 15.55], [10.114, 4.085, 21.518], [5.325, 0.763, 15.678], [0.044, 0.375, 15.596], [0.115, 7.787, 14.835], [5.865, 7.676, 14.774], [9.654, 7.713, 16.409], [3.214, 7.068, 12.013], [5.612, 5.724, 16.502], [3.723, 9.201, 19.409], [2.193, 4.484, 13.17], [3.504, 5.485, 15.252], [1.633, 9.74, 13.334], [4.449, 6.991, 15.774], [6.919, 0.232, 14.648], [6.074, 5.828, 19.773], [7.329, 9.74, 12.246], [5.09, 6.291, 12.281], [1.135, 7.065, 12.594], [0.2, 8.556, 13.078], [0.806, 7.948, 17.57], [7.361, 5.78, 17.758], [10.368, 3.519, 16.285], [1.511, 5.97, 14.458], [6.59, 3.844, 18.132]]}, "run_times": ["melt and quench of 2 cells with the learned potential PET-MAD, 64 runs (166 atoms): 2,174 to 5,168 s each on 4 vCPUs (AMD EPYC, Intel Xeon).", "r²SCAN relaxation, 128 runs (166 atoms): 127 to 1,199 s each on 16 vCPUs (AMD EPYC, Intel Xeon).", "HSE06 single point, 3 runs (166 atoms): 508 to 997 s each on 16 vCPUs (AMD EPYC, Intel Xeon)."]}